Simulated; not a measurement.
{"material": "amorphous Ta₄₅Si₃₀Hf₂₅ oxide", "family": "optical oxide films and glasses", "design": {"base": "Ta", "second": "Hf", "second_percent": 25, "third": "Si", "third_percent": 30, "fourth": null, "fourth_percent": 0}, "nominal_atomic_percent": {"Hf": 7.75, "O": 68.99, "Si": 9.3, "Ta": 13.95}, "method": "One cell of this glass, which learned potentials quenched from the melt and DFT then relaxed. One cell's values scatter about the glass's. Springs kept the hot anions from pairing. So fast a quench leaves more disorder than a real glass has, and the composition may really crystallise or unmix. VASP then calculated the cells in r²SCAN+rVV10 at one k-point, without spin. A cell counts as relaxed if no force is over 0.15 eV/Å. A learned potential proposes how the ions follow a strain or a field, and directions in which it slides are pinned. That can leave one cell's modulus a fifth too high. The moduli are Voigt's averages, an upper bound. Neighbours are counted within 1.32 times the cation's usual distance to its three nearest anions, and their means are over the cations. The mean bond length averages each kind of bond's median. The formation energy is from the elements' crystals and molecules, whose runs had their own cutoff and k-meshes, with no correction. The electrons' responses are plain r²SCAN's. The spectrum is of independent electrons on a finer mesh, with the empty bands raised by HSE06's shift. Tauc's line is fitted where α is 30,000 to 200,000 per cm, and no gap is given where it ends well below the cells' lowest transitions. The index is at 633 nm, from ε∞ in a finite field, with that spectrum's dispersion.", "check_against_measurements": {"summary": "Against measurements on dense films and bulk glasses of oxides and oxynitrides, this method's mean error, and its root-mean-square error in a change, were: density 1% low and 5% (45 cases); Young's modulus 18% low and 21% (29 cases); index 1% high and 3% (34 cases); dielectric constant κ 3% low and 37% (76 cases); Tauc gap 13% low and 23% (31 cases, and 1 with no value). Over amorphous materials of all sorts, they were 1% high and 2% for 50 bond lengths, and 1% high and 13% for 53 coordination numbers. No formation energy or thermal conductivity was compared.", "properties": {"density": {"bar": "met", "least_change_taken_as_resolved": "12%"}, "Young's modulus": {"bar": "missed, with an error in a change of 21% (23% among films), against a bar of 11% and 64% for predicting no change", "least_change_taken_as_resolved": "26%"}, "refractive index": {"bar": "missed, with an error in a change of 4.1% among films, against a bar of 3.5% and 19% for predicting no change", "least_change_taken_as_resolved": "7%"}, "dielectric constant κ": {"bar": "missed, with an error in a change of 37% (45% among films), against a bar of 15% and 90% for predicting no change", "least_change_taken_as_resolved": "57%"}, "Tauc gap": {"bar": "missed, with an error in a change of 23%, against a bar of 9% and 39% for predicting no change", "least_change_taken_as_resolved": "26%"}, "mean bond length": {"bar": "missed, with an error in a change of 2.7% among films, against a bar of 2% and 22% for predicting no change", "least_change_taken_as_resolved": "4%"}, "mean coordination number": {"bar": "missed, with an error in a change of 13% (15% among films), against a bar of 10% and 69% for predicting no change", "least_change_taken_as_resolved": "17%"}}}, "atoms_in_the_cell": {"Hf": 8, "O": 69, "Si": 9, "Ta": 14}, "density_g_per_cm3": 6.236, "youngs_modulus_gpa": 74.74, "mean_coordination": 5.226, "mean_bond_length_angstrom": 1.914, "formation_energy_ev_per_atom": -3.141, "static_dielectric_constant": 11.811, "refractive_index": 1.883, "tauc_gap_ev": 5.019, "bulk_modulus_gpa": 42.12, "shear_modulus_gpa": 31.032, "electronic_dielectric_constant": 3.438, "hse06_gap_between_levels_at_gamma_ev": 4.851, "failures": [], "structure_from_the_learned_potential": {"cubic_cell_side_angstrom": 11.283, "positions_angstrom": {"Hf": [[4.077, 2.023, 7.653], [1.818, 4.065, 3.088], [0.244, 1.347, 2.011], [9.086, 8.235, 11.226], [1.58, 7.337, 3.094], [5.237, 8.625, 0.339], [7.495, 11.201, 11.199], [6.258, 10.26, 7.907]], "O": [[8.279, 9.858, 4.171], [6.169, 4.967, 9.276], [2.811, 9.199, 8.064], [5.879, 7.855, 2.297], [0.223, 1.687, 6.678], [6.374, 2.907, 7.716], [10.633, 10.839, 5.039], [5.245, 5.835, 4.239], [0.633, 10.84, 8.896], [3.182, 2.813, 3.787], [1.476, 10.377, 6.302], [9.448, 10.239, 10.796], [10.717, 7.32, 0.675], [0.159, 2.201, 10.13], [5.221, 9.279, 9.431], [4.563, 0.268, 8.528], [0.675, 3.963, 8.418], [0.029, 6.695, 4.304], [8.981, 4.505, 4.588], [7.144, 0.434, 9.246], [8.587, 6.9, 4.042], [9.56, 5.249, 2.013], [9.347, 7.068, 6.768], [9.693, 0.665, 8.27], [7.976, 6.544, 11.15], [1.788, 2.719, 1.448], [9.301, 3.332, 8.811], [2.976, 0.37, 10.729], [11.248, 3.178, 3.473], [7.375, 0.57, 1.789], [8.945, 2.556, 6.474], [7.642, 8.898, 7.764], [10.671, 4.781, 11.04], [0.867, 5.613, 1.932], [8.538, 8.507, 1.916], [4.113, 7.371, 6.189], [4.31, 2.362, 0.411], [3.844, 1.381, 5.871], [5.381, 11.074, 0.185], [3.36, 9.099, 11.09], [1.513, 0.716, 3.528], [3.385, 4.594, 1.584], [8.437, 1.13, 4.167], [4.958, 9.907, 6.417], [2.743, 5.716, 3.75], [3.239, 10.481, 4.505], [6.103, 5.603, 6.703], [2.048, 8.4, 4.82], [7.601, 3.004, 2.746], [7.148, 9.227, 11.176], [10.18, 0.034, 2.65], [5.897, 5.138, 1.573], [3.739, 0.468, 2.107], [10.145, 9.476, 7.23], [2.348, 1.971, 8.543], [6.44, 7.882, 5.105], [9.549, 7.909, 9.291], [4.178, 4.033, 7.702], [0.832, 9.227, 2.802], [10.871, 4.706, 6.167], [7.175, 0.408, 6.687], [10.064, 2.653, 1.343], [5.729, 1.307, 3.776], [2.405, 3.781, 10.455], [0.436, 0.17, 0.448], [5.207, 6.804, 10.991], [3.36, 7.485, 2.038], [9.07, 1.365, 10.732], [7.808, 3.83, 11.166]], "Si": [[1.449, 2.975, 9.415], [7.205, 1.463, 3.111], [4.1, 0.722, 0.564], [9.342, 11.064, 3.996], [5.501, 6.692, 5.625], [9.142, 8.318, 7.814], [3.041, 3.356, 0.581], [5.714, 4.473, 7.814], [10.801, 5.778, 1.029]], "Ta": [[6.561, 5.441, 11.08], [9.852, 6.116, 5.235], [9.498, 3.282, 10.734], [7.925, 1.644, 7.766], [7.511, 8.262, 3.428], [10.608, 3.245, 7.24], [1.241, 10.274, 4.265], [3.32, 9.113, 6.221], [11.146, 11.06, 7.135], [9.361, 3.675, 2.973], [3.839, 1.075, 3.976], [3.521, 10.158, 9.565], [4.506, 6.062, 2.539], [10.695, 0.279, 10.198]]}}, "structure_relaxed_by_dft": {"cubic_cell_side_angstrom": 11.229, "positions_angstrom": {"Hf": [[4.058, 2.014, 7.617], [1.842, 4.089, 3.104], [0.284, 1.379, 2.036], [9.013, 8.177, 11.196], [1.578, 7.342, 2.979], [5.131, 8.583, 0.343], [7.463, 11.102, 11.152], [6.216, 10.173, 7.873]], "O": [[8.194, 9.916, 4.212], [6.079, 4.996, 9.253], [2.768, 9.079, 7.995], [5.863, 7.857, 2.311], [0.245, 1.673, 6.655], [6.318, 2.888, 7.725], [10.569, 10.794, 5.082], [5.252, 5.813, 4.163], [0.713, 10.795, 8.892], [3.23, 2.845, 3.748], [1.509, 10.35, 6.263], [9.408, 10.155, 10.73], [10.641, 7.293, 0.758], [0.143, 2.202, 10.085], [5.143, 9.207, 9.397], [4.525, 0.244, 8.472], [0.641, 3.974, 8.368], [0.064, 6.617, 4.209], [8.868, 4.503, 4.573], [7.098, 0.396, 9.206], [8.596, 6.934, 3.966], [9.535, 5.177, 2.04], [9.318, 7.003, 6.726], [9.658, 0.632, 8.227], [7.907, 6.487, 11.178], [1.798, 2.73, 1.451], [9.239, 3.291, 8.758], [2.951, 0.395, 10.65], [11.207, 3.148, 3.465], [7.377, 0.509, 1.807], [8.887, 2.522, 6.43], [7.636, 8.845, 7.741], [10.588, 4.772, 10.973], [0.902, 5.565, 1.876], [8.501, 8.614, 1.925], [4.079, 7.299, 6.094], [4.303, 2.385, 0.361], [3.773, 1.37, 5.844], [5.362, 11.027, 0.185], [3.263, 9.072, 11.017], [1.565, 0.764, 3.564], [3.389, 4.619, 1.55], [8.479, 1.245, 4.1], [4.927, 9.84, 6.372], [2.774, 5.764, 3.672], [3.235, 10.398, 4.441], [6.079, 5.558, 6.659], [1.974, 8.37, 4.762], [7.506, 3.002, 2.68], [7.079, 9.131, 11.105], [10.219, 0.016, 2.699], [5.943, 5.022, 1.642], [3.705, 0.5, 2.069], [10.175, 9.372, 7.274], [2.333, 1.978, 8.509], [6.454, 7.837, 5.11], [9.489, 7.771, 9.282], [4.121, 4.027, 7.652], [0.864, 9.231, 2.706], [10.847, 4.662, 6.066], [7.123, 0.39, 6.653], [10.005, 2.616, 1.342], [5.721, 1.25, 3.785], [2.367, 3.811, 10.399], [0.459, 0.178, 0.476], [5.073, 6.682, 11.177], [3.368, 7.552, 1.986], [9.026, 1.322, 10.678], [7.737, 3.756, 11.096]], "Si": [[1.426, 2.991, 9.361], [7.165, 1.462, 3.081], [4.081, 0.744, 0.529], [9.315, 11.059, 4.012], [5.487, 6.636, 5.565], [9.125, 8.228, 7.802], [3.03, 3.38, 0.567], [5.658, 4.463, 7.792], [10.742, 5.733, 1.043]], "Ta": [[6.518, 5.353, 11.087], [9.821, 6.093, 5.163], [9.457, 3.243, 10.684], [7.879, 1.62, 7.748], [7.477, 8.301, 3.432], [10.552, 3.227, 7.171], [1.224, 10.234, 4.22], [3.285, 9.039, 6.157], [11.132, 10.985, 7.126], [9.286, 3.603, 3.003], [3.809, 1.071, 3.949], [3.425, 10.11, 9.477], [4.529, 6.087, 2.452], [10.669, 0.258, 10.177]]}}, "run_times": ["melt and quench on the learned potential PET-MAD-S 1.6 (with VASP's single points, to correct its pressure), 6 runs (100 to 103 atoms): 5,481 to 6,500 s each on 4 vCPUs (AMD EPYC).", "r²SCAN+rVV10 relaxation in VASP, 6 runs (100 to 103 atoms): 415 to 795 s each on 16 vCPUs (AMD EPYC, Intel Xeon).", "r²SCAN response to a field in VASP, 4 runs (100 atoms): 2,404 to 4,610 s each on 16 vCPUs (AMD EPYC).", "r²SCAN+rVV10 force constants in VASP, 4 runs (100 atoms): 477 to 1,068 s each on 16 vCPUs (AMD EPYC, Intel Xeon).", "r²SCAN+rVV10 elastic constants in VASP, 6 runs (100 to 103 atoms): 898 to 2,275 s each on 16 vCPUs (AMD EPYC, Intel Xeon).", "HSE06 levels in VASP, 4 runs (100 atoms): 171 to 336 s each on 16 vCPUs (AMD EPYC, Intel Xeon).", "r²SCAN optical spectrum in VASP, 4 runs (100 atoms): 476 to 1,187 s each on 16 vCPUs (AMD EPYC, Intel Xeon).", "r²SCAN response to a field in VASP (again, by damped steps, as the Born charges had missed their sum rule) (100 atoms): 1,612 s on 16 vCPUs (Intel Xeon)."]}